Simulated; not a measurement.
{"formula": "WO(PO4)", "space_group": "P2_12_12_1", "property": "electric field gradients and quadrupole couplings", "method": {"name": "r²SCAN+U (U = 3 eV on W)", "program": "dft", "known_error": "In our tests on 74 crystals, none a known magnet or with a U, 83 quadrupole couplings lay typically 10% from the measured ones, but small ones can be far off, and in four salts with nearly degenerate d orbitals Fe's Mössbauer splittings were mostly 1.6 to 3 times too large."}, "notes": ["The gradients are for atoms at rest. Vzz is the tensor's principal value of largest size. A coupling is the size of eQVzz/h, for the isotope's tabulated quadrupole moment Q (Stone, IAEA, INDC(NDS)-0833, 2021). A site's number counts its element's sites in the structure's order.", "Spin–orbit coupling is left out, which can move the gradients at and beside W. In our tests it moved some heavy elements' by next to nothing, and Bi's in Bi₂Se₃ by over half.", "We haven't compared a gradient at W with measurement, so the known error doesn't cover it.", "The gradients are those of the magnetic state, whose order, uneven filling of the orbitals or slight distortion can give a site a gradient or an asymmetry that the structure's symmetry forbids. Where it makes a site's atoms differ, the largest is given. An NQR line leaves out the hyperfine field of that order, which would split it.", "The remaining notes are on the crystal's structure and ground state.", "The gap in r²SCAN+U may be too narrow, but a U on Mo or W can also open a gap in a crystal that is really a metal.", "The magnetic orders were compared without spin–orbit coupling, which is strong on W, and can change which is lowest.", "r²SCAN+U can choose the wrong magnetic order, or give one to a crystal that really has none.", "A U can give moments to a compound with one d electron that really has none, as it does the metal SrVO₃, and VO₂, whose ions really pair.", "With a U, an order of the d orbitals can distort a crystal far more than it really does."], "caution": "The crystal's structure or ground state is in some doubt; see the notes after the results.", "structure": {"cell": {"a": 5.197, "b": 6.65, "c": 11.21}, "sites": [["W", "4a", 0.2484, 0.079, 0.0636], ["P", "4a", 0.2343, 0.7201, 0.8433], ["O", "4a", 0.0166, 0.2753, 0.9841], ["O", "4a", 0.0332, 0.1245, 0.6482], ["O", "4a", 0.0648, 0.429, 0.3914], ["O", "4a", 0.2014, 0.2384, 0.2133], ["O", "4a", 0.2457, 0.915, 0.914]], "relaxed_in": "r²SCAN+U (U = 3 eV on W)", "starting_structure": "a calculated one from the Materials Project"}, "values": {"sites": {"W": {"Vzz_1e21_V_per_m2": -5.44, "asymmetry": 0.59}, "P": {"Vzz_1e21_V_per_m2": 1.1, "asymmetry": 0.51}, "O1": {"Vzz_1e21_V_per_m2": 2.42, "asymmetry": 0.2, "Vzz_axis": "towards a neighbouring W", "isotope": "17O", "quadrupole_coupling_size_MHz": 1.5, "highest_NQR_line_MHz": 0.446}, "O2": {"Vzz_1e21_V_per_m2": 10.9, "asymmetry": 0.23, "Vzz_axis": "towards a neighbouring P", "isotope": "17O", "quadrupole_coupling_size_MHz": 6.77, "highest_NQR_line_MHz": 2.01}, "O3": {"Vzz_1e21_V_per_m2": 10.3, "asymmetry": 0.12, "Vzz_axis": "towards a neighbouring P", "isotope": "17O", "quadrupole_coupling_size_MHz": 6.4, "highest_NQR_line_MHz": 1.91}, "O4": {"Vzz_1e21_V_per_m2": 11.3, "asymmetry": 0.03, "Vzz_axis": "towards a neighbouring P", "isotope": "17O", "quadrupole_coupling_size_MHz": 6.98, "highest_NQR_line_MHz": 2.09}, "O5": {"Vzz_1e21_V_per_m2": 11.2, "asymmetry": 0.12, "Vzz_axis": "towards a neighbouring P", "isotope": "17O", "quadrupole_coupling_size_MHz": 6.96, "highest_NQR_line_MHz": 2.08}}}, "ground_state": {"method": "r²SCAN+U", "program": "dft", "energy_above_hull_meV_per_atom": 0, "magnetic_order": "ferromagnetic"}, "notes_on_the_results": {"notes": ["By Löwdin's projections, O2's p orbital along the axis of Vzz holds 1.53 electrons, and the two across it 1.78 each on average; O4's p orbital along the axis of Vzz holds 1.53 electrons, and the two across it 1.79 each on average; O5's p orbital along the axis of Vzz holds 1.53 electrons, and the two across it 1.79 each on average. These counts move charge from anions to cations, so they compare only between sites with like neighbours, and to about 0.03 electron. In our tests such counts followed large changes of a gradient, but not always those of about 10%.", "The remaining notes are on the crystal's structure and ground state.", "The crystal's relaxation began in space group Pnma with 28 atoms in the primitive cell, and didn't keep that symmetry.", "The electrons with a U may settle in several states, and this is the lowest that a search found in this cell."]}, "run_times": {"this_property": ["r²SCAN+U single point with electric field gradients (28 atoms, 144 k-points, spin-polarised): 61 s on 16 vCPUs (AMD EPYC).", "r²SCAN+U single point (28 atoms, 144 k-points, spin-polarised): 99 s on 16 vCPUs (AMD EPYC).", "Together these used 43 vCPU-minutes."]}}